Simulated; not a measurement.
{"formula": "Li2TmScSe4", "space_group": "P2/m", "property": "orbital make-up of the electronic states", "method": {"name": "r²SCAN, with Löwdin's projections of the states", "program": "our DFT code", "known_error": "In our tests on 61 crystals, our DFT code and VASP agreed within 0.05 eV on a centre and 1 point on a share nine times in ten, but another choice of orbitals often changes a share by 10 to 60% of itself, and typically moves a centre by 0.1 eV, or by 0.3 for an early metal's d and 0.7 for a metal's p."}, "notes": ["Our DFT code projects the states on free atoms' orbitals, made orthogonal by Löwdin's method, and our own script averages over energy, so counts and shares are approximate.", "A shell's centre is the mean energy of the middle 80% of its filled states, over all its element's atoms, and its marks are the means around their 10% and 90% points. Its count includes its share of the bonds, so a formally empty shell has one too.", "Energies are from the valence-band top, and states are counted down to −17 eV. A shell may have gaps between its marks, so its centre is a mean and needn't be a level. Weight in a distant band can pull a mark far out, and the centre too.", "The shares of the highest filled and the lowest empty state are means over any states that are degenerate with them. Those within 0.3 eV can differ, since a flatter band nearby can outweigh that state.", "The rest of the states lies in shells that aren't named, such as most elements' outer s, or in no orbital, as between the atoms. Most metals' empty p shells aren't projected on, so their neighbours' counts and shares take in part of that weight.", "The d shells of Tm and Sc are wide enough to take in part of the neighbours' states, so their weight in the filled states can be too high.", "These states are calculated without spin–orbit coupling, which would split Se 4p.", "The remaining notes are on the crystal's structure and ground state.", "Tm is calculated as trivalent, with its 4f electrons held in the core, so their moment and levels are left out. Its PAW file is pslibrary's, regenerated with an added f projector that was set by agreement with VASP.", "Tm's empty 4f level may really lie below the conduction band, and narrow the gap.", "The gap in r²SCAN is typically 20 to 30% too narrow, by our tests."], "structure": {"cell": {"a": 6.811, "b": 3.933, "c": 6.822, "beta": 109.43}, "sites": [["Li", "1a", 0, 0, 0], ["Li", "1e", 0.5, 0.5, 0], ["Tm", "1f", 0, 0.5, 0.5], ["Sc", "1g", 0.5, 0, 0.5], ["Se", "2m", 0.2566, 0, 0.7471], ["Se", "2n", 0.2599, 0.5, 0.2574]], "relaxed_in": "r²SCAN", "starting_structure": "a calculated one from the Alexandria database"}, "values": {"filled_shells": {"Tm 5d": {"electrons_per_atom": 1.9, "centre_eV": null, "lower_mark_eV": null, "upper_mark_eV": -1.3}, "Sc 3d": {"electrons_per_atom": 1.6, "centre_eV": null, "lower_mark_eV": null, "upper_mark_eV": -1.2}, "Se 4p": {"electrons_per_atom": 4.9, "centre_eV": -2.06, "lower_mark_eV": -3.5, "upper_mark_eV": -0.8}}, "shares_within_0.3_eV_of_the_valence_band_top_percent": {"Se 4p": 96, "Sc 3d": 1, "Tm 5d": 1, "the rest": 2}, "shares_within_0.3_eV_of_the_conduction_band_bottom_percent": {"Sc 3d": 64, "Tm 5d": 21, "Se 4p": 8, "the rest": 7}, "shares_of_the_highest_filled_state_percent": {"Se 4p": 99, "the rest": 1}, "shares_of_the_lowest_empty_state_percent": {"Sc 3d": 65, "Tm 5d": 21, "Se 4p": 6, "the rest": 8}}, "ground_state": {"method": "r²SCAN", "program": "our DFT code", "energy_above_hull_meV_per_atom": 5, "magnetic_order_without_4f_moments": "none"}, "notes_on_the_results": {"notes": ["Part of Tm 5d lies far down, among the s bands, which pull its lower mark down to −12.1 eV, and can pull its centre too, which comes out at −3.39 eV, so neither is given as a value.", "Part of Sc 3d lies far down, among the s bands, which pull its lower mark down to −7.8 eV, and can pull its centre too, which comes out at −2.25 eV, so neither is given as a value."]}, "run_times": {"this_property": ["Our DFT code, r²SCAN single point with density of states (8 atoms, 112 k-points, 1,134-point k-mesh for the density of states): 16 s on 16 vCPUs (Intel Xeon)."]}}